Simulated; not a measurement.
{"formula": "Ba4AmIr3O12", "space_group": "C2/m", "property": "altermagnetism and spin splitting", "method": {"name": "r²SCAN", "program": "dft", "known_error": "Its classing of a given order agreed with a second analysis for all 137 antiferromagnets in our tests, so it is as sure as the calculated order and structure."}, "notes": ["These values belong to the calculated collinear order, which may well not be the real one, and another order would have others.", "The values leave out spin–orbit coupling.", "The remaining notes are on the crystal's structure and ground state.", "Nearly all the compounds of Am from which the hull is built are copies of like elements' compounds, so a missing competing phase is likelier than usual.", "A partly filled 5f shell has several states in r²SCAN, and a calculation can end in one that is up to 0.1 eV per atom above the lowest, with another gap and another ranking of the magnetic orders. In our tests against measurement, r²SCAN bound trivalent americium too weakly, by about 0.8 eV for each Am atom, and tetravalent by 0.4. So it can make americium divalent where it really isn't.", "The moments on americium are the spins alone, without the orbital moment. In trivalent americium, the usual kind, the orbital moment cancels the spin, so americium may really have no moment.", "r²SCAN puts the filled 5f levels of americium too high and the empty ones too low, so the real gap may be much wider than r²SCAN's, as it was by 1.5 to 2 eV in our tests of three dioxides.", "The magnetic orders were compared without spin–orbit coupling, which is strong on Ir, and can change which is lowest.", "r²SCAN can choose the wrong magnetic order, or give one to a crystal that really has none."], "structure": {"cell": {"a": 10.289, "b": 5.865, "c": 10.46, "beta": 111.28}, "sites": [["Ba", "4i", 0.1312, 0, 0.3939], ["Ba", "4i", 0.277, 0, 0.8502], ["Am", "2a", 0, 0, 0], ["Ir", "2d", 0, 0.5, 0.5], ["Ir", "4i", 0.4242, 0, 0.2414], ["O", "4i", 0.232, 0, 0.1029], ["O", "4i", 0.3763, 0, 0.6133], ["O", "8j", 0.0181, 0.2607, 0.8582], ["O", "8j", 0.1219, 0.2675, 0.6347]], "relaxed_in": "r²SCAN", "starting_structure": "a guess, made by putting other elements into another crystal's structure, with its cell estimated from like compounds, by learned potentials and a fit to DFT's volumes"}, "values": {"is_altermagnet": false, "largest_spin_moment_within_a_sphere_μB": 4.66}, "ground_state": {"method": "r²SCAN", "program": "dft", "energy_above_hull_meV_per_atom": 0, "magnetic_order": "antiferromagnetic", "kind_of_order_is_decided_in_this_method": false}, "notes_on_the_results": {"notes": ["In the calculated order, spins are parallel out to 10.19 Å, and opposed in all of the Am–Am pairs at 10.27 Å and in none at 10.29 Å. The real crystal's pattern can be another.", "It isn't an altermagnet, since a translation takes one spin's atoms to the other's, which makes the two spins' bands the same at every k-point. None of the orders that were searched is one."]}}